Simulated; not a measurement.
{"formula": "Cs2RbGe2Br7", "space_group": "C2/m", "property": "point defect", "of": {"defect": "interstitial Rb"}, "method": {"name": "r²SCAN+rVV10 supercell at one k-point, searched from several starting structures in PBEsol, corrected for its size, and set against HSE06's band edges", "program": "VASP 6.6.1, with our DFT code for the band edges and the permittivity, and pydefect 0.10.1 for the correction"}, "notes": ["Charges from +1 to −1 were calculated, in a supercell of 48 atoms whose images lie 11.0 Å apart. There, at one mean-value k-point, away from Γ, VASP relaxed six defect structures with PBEsol, and then, with r²SCAN+rVV10, the best at each charge that the defect held. A relaxation stops, often at its first step in the second functional, once it is predicted to gain under 4 meV more in the first or 8 meV in the second, and that gain is counted. One that runs out of steps may have up to 50 meV left. The size correction (after Kumagai and Oba) uses a static permittivity of 19 to 29 by axis.", "Only its likeliest places were calculated, so a lower one may have been missed. Only the nearest neighbours are listed, so longer bonds may be left out.", "The remaining notes are on the crystal's structure and ground state.", "The gap of a halide in r²SCAN+rVV10 is typically 25 to 35% too narrow, by our tests."], "caution": "Some of these results are doubtful; see the notes after them.", "values": {"stable_charges": null, "transition_levels": null, "formation_energy_with_fermi_level_at_valence_band_top_eV": null, "formation_energy_with_fermi_level_in_mid_gap_eV": null}, "structure": {"cell": {"a": 7.816, "b": 7.761, "c": 14.751, "beta": 104.49}, "sites": [["Cs", "4i", 0.179, 0, 0.3608], ["Rb", "2a", 0, 0, 0], ["Ge", "4i", 0.388, 0, 0.8049], ["Br", "2b", 0, 0.5, 0], ["Br", "4i", 0.3012, 0, 0.611], ["Br", "8j", 0.1673, 0.2425, 0.8144]], "relaxed_in": "r²SCAN+rVV10", "starting_structure": "a calculated one from the Alexandria database"}, "ground_state": {"method": "r²SCAN+rVV10", "program": "our DFT code", "energy_above_hull_meV_per_atom": 22, "magnetic_order": "none"}, "notes_on_the_results": {"notes": ["The band edges are HSE06's, by our DFT code, 1.8 eV apart. Aligned by the mean electrostatic potential, HSE06's valence-band top lies 0.18 eV below r²SCAN+rVV10's, and its conduction-band bottom 0.19 eV above r²SCAN+rVV10's, whose gap is 1.40 eV with the supercell's settings. Unless it is said below, a deep level stays put while those edges move, so its depth changes by that edge's shift.", "The defect's levels aren't settled, since at a charge of −1 the whole cell rearranged. Started from the same rearrangement, the perfect supercell gains nothing that matters in PBEsol, so the rearrangement is the defect's own, and reaches too far for this cell.", "The study goes on without counting those runs of the defect, so none of the numbers below is settled. That leaves no calculated state at a charge of −1, though one there may be stable. It may lie far lower, so any formation energy below may be far too high, and any charge beyond those that were calculated is a guess. As the Fermi level rises through the gap, the defect's charge goes from +1 to 0. (+1/0) isn't settled: at a charge of 0, not every starting structure settled in the search for a distortion that traps its electron. It isn't known whether the defect can turn negative.", "At a charge of +1, it has 5 Br at 3.32 to 4.02 Å and 4 Cs at 3.76 to 3.79 Å.", "Formation energy, not settled: 1.75 eV with the Fermi level in mid-gap (0.86 eV at the valence-band top and 2.62 eV or less at the conduction-band bottom), with a chemical potential, counted from the element at 0 K, of −2.93 eV for Rb, in equilibrium with elemental Ge, solid RbBr from the Materials Project, solid CsGeBr₃ from the Materials Project and solid CsBr from the Materials Project. By these energies the crystal can't form from Br₂ at 1000 K and 1 bar (−1.08 eV for Br), so, of the growths that its competing phases allow, the one that needs the least of that gas is taken, whether or not it is the best. These energies put the crystal 23 meV per atom above its competing phases of other formulas, which is within the functional's error, so it is taken as level with them, which narrows the chemical potentials' range or fixes them.", "At a charge of −1 at least one starting structure didn't settle, or rearranged the whole cell, and is left out.", "These further numbers aren't settled. At a charge of 0 the search for a trapped electron found one that is bound by 0.40 eV, but its atoms hadn't come to rest. With a calculated band mass of 0.25 free-electron masses, a hydrogen-like model would bind the electron at a charge of 0 by under 0.01 eV."], "on_the_method": {"known_error": "This sort of defect wasn't checked systematically, but donors' levels deeper than 0.1 eV were 0.4 eV from measured ones on average, and anion vacancies' 0.6 eV; formation energies were 0.5 eV off for Schottky and Frenkel pairs, nearly all in halides, and a like calculation of neutral oxygen vacancies was 0.8 eV off."}}, "run_times": {"this_property": ["Our DFT code, r²SCAN single point, 2 runs (12 atoms): 13 s (24 k-points) and 27 s (96 k-points) on 4 vCPUs (Intel Xeon).", "Our DFT code, r²SCAN single point with band energies (12 atoms, 24 k-points, bands at 78 k-points): 15 s on 16 vCPUs (Intel Xeon).", "Our DFT code, r²SCAN single point with band energies, 3 runs (12 atoms): from 19 s (48 k-points, bands at 4 k-points) to 24 s (24 k-points, bands at 30 k-points) on 4 vCPUs (Intel Xeon), summing to 66 s.", "Our DFT code, HSE06 single point (12 atoms, 48 k-points): 2.2 min on 32 vCPUs (Intel Xeon).", "Our DFT code, r²SCAN DFPT Γ-point phonons, permittivity and Born charges with their ground state (12 atoms, 72 k-points, 432-point k-mesh for the density and further k-points of its own for the field's response): 6.2 min on 16 vCPUs (Intel Xeon).", "Our DFT code, r²SCAN DFPT Γ-point phonons with their ground state (12 atoms, 243 k-points): 2.9 min on 16 vCPUs (Intel Xeon).", "pydefect, finite-size charge corrections, 11 runs: 2 to 3 s each on 4 vCPUs (AMD EPYC), summing to 28 s.", "Its runs, timed or not, include those on the perfect crystal, and any on an element, but not those behind its hull of competing phases."]}}